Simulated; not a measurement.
{"formula": "Ni14RhAu", "space_group": "Amm2", "property": "orbital make-up of the electronic states", "method": {"name": "r²SCAN, with Löwdin's projections of the states", "program": "our DFT code", "known_error": "In our tests on 61 crystals, our DFT code and VASP agreed within 0.05 eV on a centre and 1 point on a share nine times in ten, but another choice of orbitals often changes a share by 10 to 60% of itself, and typically moves a centre by 0.1 eV, or by 0.3 for an early metal's d and 0.7 for a metal's p."}, "notes": ["Our DFT code projects the states on free atoms' orbitals, made orthogonal by Löwdin's method, and our own script averages over energy, so counts and shares are approximate.", "A shell's centre is the mean energy of the middle 80% of its filled states, over all its element's atoms, and its marks are the means around their 10% and 90% points. Its count includes its share of the bonds, so a formally empty shell has one too.", "Energies are from the Fermi level, and states are counted down to −12 eV. A shell may have gaps between its marks, so its centre is a mean and needn't be a level. Weight in a distant band can pull a mark far out, and the centre too.", "Densities of states are of both spins, and are converged to about 5%, except beside narrow peaks and in dips. Those at the Fermi level are averaged over about 0.1 eV, so beside a steep edge they take in its tail.", "The rest of the states lies in shells that aren't named, such as most elements' outer s, or in no orbital, as between the atoms. Most metals' empty p shells aren't projected on, so their neighbours' counts and shares take in part of that weight.", "These states are calculated without spin–orbit coupling, which would split Au 5d.", "The remaining notes are on the crystal's structure and ground state.", "r²SCAN can give a metal moments that are too large, or that the real one lacks, and can choose the wrong order."], "values": {"filled_shells": {"Ni 3d": {"electrons_per_atom": 8.8, "centre_eV": -2.25, "lower_mark_eV": -4.2, "upper_mark_eV": -0.7}, "Rh 4d": {"electrons_per_atom": 8.4, "centre_eV": -2.98, "lower_mark_eV": -5.8, "upper_mark_eV": -0.7}, "Au 5d": {"electrons_per_atom": 9.6, "centre_eV": -5.86, "lower_mark_eV": -6.9, "upper_mark_eV": -2.4}}, "states_at_the_fermi_level_per_eV_per_atom": 0.95, "mean_states_per_eV_per_atom_in_ranges_from_the_fermi_level": {"−1.5 to 0 eV": 1.82, "−0.3 to 0 eV": 1.09, "0 to 0.3 eV": 0.92, "0 to 1.5 eV": 0.68}, "shares_at_the_fermi_level_percent": {"Ni 3d": 84, "Rh 4d": 5, "Au 5d": 1, "the rest": 10}, "states_at_the_fermi_level_per_eV_per_atom_of_its_element": {"Ni 3d": 0.91, "Rh 4d": 0.75, "Au 5d": 0.19}}, "structure": {"cell": {"a": 8.201, "b": 5.105, "c": 8.67}, "sites": [["Ni", "2a", 0, 0, 0], ["Ni", "2a", 0, 0, 0.5007], ["Ni", "4c", 0.2411, 0, 0.1652], ["Ni", "4c", 0.2459, 0, 0.6674], ["Ni", "4d", 0, 0.2486, 0.7495], ["Ni", "4e", 0.5, 0.2491, 0.5869], ["Ni", "8f", 0.2395, 0.2469, 0.9203], ["Rh", "2b", 0.5, 0, 0.8383], ["Au", "2b", 0.5, 0, 0.3373]], "relaxed_in": "r²SCAN", "starting_structure": "a calculated one from the Alexandria database"}, "ground_state": {"method": "r²SCAN", "program": "our DFT code", "energy_above_hull_meV_per_atom": 75, "magnetic_order": "ferromagnetic"}, "notes_on_the_results": {"notes": ["Within 1.5 eV of the Fermi level the density of states, per eV and atom and averaged over about 0.1 eV, is highest (2.99) at the lower end of that range. Within 1.5 eV of the Fermi level it is lowest (0.29) at the upper end of that range."]}, "run_times": {"this_property": ["Our DFT code, r²SCAN single point with density of states (16 atoms, 320 k-points, 1,800-point k-mesh for the density of states, spin-polarised): 7.3 min on 16 vCPUs (Intel Xeon)."]}}